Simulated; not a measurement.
{"formula": "Sr3LaP3", "space_group": "P2_13", "property": "Seebeck coefficient against doping and temperature", "of": {"carriers": "holes"}, "method": {"name": "Boltzmann equation at a constant relaxation time, on r²SCAN's bands with spin–orbit coupling and without rVV10", "program": "The DFT code and BoltzTraP2 26.3.1", "known_error": "In our only tests with gaps over 1 eV in r²SCAN, on three oxides and TiCoSb, whose gaps reach 2.2 eV, it fell short of all 14 measured coefficients, typically by a third. Our checks add no k-points between the lines that a note describes, so a value can occasionally be off by several times what they show, above all where many bands cross near an edge, as in a supercell."}, "notes": ["Each mass is that of one parabolic band with as many holes and the same conductivity or Seebeck coefficient.", "While one sign of carrier conducts, the coefficient depends on how the relaxation time changes with energy, and not on its length. The second set of values has scattering in proportion to the density of states, which in doped crystals missed measurements by more, nearly always falling short, and sometimes had the wrong sign.", "The highest power factor is sought among the dopings of 10¹⁷ to 10²¹ per cm³ that give the coefficient the carriers' own sign, and leave the Fermi level within 0.5 eV of the gap.", "Doping only moves the Fermi level in the static crystal's bands, which is crude at 10²¹ per cm³. Phonon drag and polarons are left out, and whether the crystal can be so doped or so heated isn't calculated.", "The remaining notes are on the crystal's structure and ground state.", "The gap in r²SCAN+rVV10 is typically 20 to 30% too narrow, by our tests."], "structure": {"cell": {"a": 9.18}, "sites": [["Sr", "4a", 0.0658, 0.0658, 0.0658], ["Sr", "4a", 0.5692, 0.5692, 0.5692], ["Sr", "4a", 0.8138, 0.8138, 0.8138], ["La", "4a", 0.3126, 0.3126, 0.3126], ["P", "12b", 0.0079, 0.2505, 0.3783]], "relaxed_in": "r²SCAN+rVV10", "starting_structure": "a guess, made by putting other elements into another crystal's structure, and relaxing or resizing it with learned potentials"}, "values": {"net_doping_per_cm3": [1e+18, 1e+19, 1e+20, 1e+21], "seebeck_coefficient_microvolt_per_K": {"300 K": [464, 272, 119, 27], "600 K": [576, 380, 196, 53], "900 K": [638, 440, 248, 81]}, "seebeck_coefficient_with_scattering_by_density_of_states_microvolt_per_K": {"300 K": [393, 202, 60, -20], "600 K": [495, 299, 121, -15], "900 K": [560, 363, 173, 9]}, "conductivity_over_relaxation_time_1e18_per_ohm_m_s": {"300 K": [0.052, 0.51, 4.5, 27], "600 K": [0.042, 0.42, 3.9, 23], "900 K": [0.031, 0.31, 2.9, 18]}, "undoped_seebeck_coefficient_microvolt_per_K": {"900 K": 408}, "undoped_seebeck_coefficient_with_scattering_by_density_of_states_microvolt_per_K": {"900 K": 744}, "undoped_conductivity_over_relaxation_time_1e18_per_ohm_m_s": {"900 K": 0.00088}, "undoped_carriers_of_each_sign_per_cm3": {"900 K": 2e+16}, "fermi_level_below_the_valence_band_top_eV": {"300 K": [-0.07, -0.01, 0.08, 0.29], "600 K": [-0.21, -0.09, 0.05, 0.26], "900 K": [-0.39, -0.21, -0.02, 0.22]}, "conductivity_mass_in_electron_masses": {"300 K": [0.54, 0.55, 0.62, 1.0], "600 K": [0.67, 0.67, 0.72, 1.2], "900 K": [0.9, 0.9, 0.96, 1.6]}, "seebeck_mass_in_electron_masses": {"300 K": [0.79, 0.81, 0.96, 0.91], "600 K": [0.95, 0.96, 1.0, 0.9], "900 K": [1.0, 1.0, 1.0, 0.95]}, "highest_power_factor_over_relaxation_time_1e10_W_per_m_K2_s": {"300 K": 6.5, "600 K": 16, "900 K": 21}, "doping_at_that_power_factor_per_cm3": {"300 K": 1e+20, "600 K": 2e+20, "900 K": 3e+20}, "seebeck_coefficient_at_that_power_factor_microvolt_per_K": {"300 K": 108, "600 K": 151, "900 K": 174}, "gap_of_these_bands_eV": 1.5}, "ground_state": {"method": "r²SCAN+rVV10", "program": "dft", "energy_above_hull_meV_per_atom": 7, "magnetic_order": "none"}, "notes_on_the_results": {"notes": ["The bands have a gap of 1.50 eV, against a gap of 1.52 eV without spin–orbit coupling. r²SCAN puts empty f bands too low and filled ones too high, so these results would be unreliable if the narrow f bands of La lay near a band edge, which this calculation doesn't tell.", "Within 0.3 eV of their top, the valence bands have maxima at Γ (one valley, shared by 2 bands) and at Γ (one valley, 0.07 eV lower).", "The sums count the calculated bands' states within 1.2 eV of the band edges, with BoltzTraP2's limit on the Fermi function's argument (fd._FD_XMAX) set to 60. For the second set, our script finds the mean squared velocity at each energy in bins of 0.005 meV, on up to eight randomly shifted k-meshes.", "BoltzTraP2 interpolated the bands from 120 k-points that symmetry leaves distinct, and misses further points near the edges by about 1 meV. The crystal's lattice planes lie up to 9.2 Å apart, so each k-point near a band edge was put on a line of 12 across the zone, at right angles to those planes. As a check, the sums were repeated with lines of half as many, with other random shifts. That changes the given tables of Seebeck coefficients and conductivities by 1% or less, with a coefficient's size taken as at least 86 μV/K and at most 500.", "The undoped values hang on the gap, and the coefficient above all on the assumption that electrons and holes have the same relaxation time. At 900 K they hold only for a perfect crystal, since a real one's defects can outnumber so few carriers. At 300 and 600 K so few carriers cross the gap that they aren't given.", "The remaining notes are on the crystal's structure and ground state.", "The crystal lies 7 meV per atom above another structure of this formula, one from our own calculations in space group R3c."]}, "run_times": {"this_property": ["r²SCAN single point, 2 runs (28 atoms): 17 s (3×3×3 k-mesh) and 32 s (54 k-points) on 4 vCPUs (AMD EPYC).", "r²SCAN single point with band energies (28 atoms, 3×3×3 k-mesh, bands at 31 k-points): 30 s on 16 vCPUs (AMD EPYC).", "r²SCAN single point with band energies (28 atoms, 3×3×3 k-mesh, bands at 3 k-points): 28 s on 4 vCPUs (AMD EPYC).", "r²SCAN+SOC single point with band energies, 3 runs (28 atoms, 3×3×3 k-mesh): from 53 s (bands at 8 k-points) to 2.4 min (bands at 37 k-points) on 16 vCPUs (Intel Xeon), summing to 4.2 min.", "r²SCAN+SOC single point with band energies (28 atoms, 3×3×3 k-mesh, bands at 94 k-points): 8.3 min on 16 vCPUs (Intel Xeon).", "BoltzTraP2, band interpolation and Boltzmann transport, 2 runs (28 atoms, 68 bands): 35 s (120 irreducible k-points) and 38 s (61 irreducible k-points) on 4 vCPUs (AMD EPYC).", "BoltzTraP2, band interpolation and search for valleys (28 atoms, 68 bands, 32 irreducible k-points): 5 s on 4 vCPUs (Intel Xeon).", "Together these used 3.7 vCPU-hours."]}}